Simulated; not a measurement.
{"formula": "Na8Si7O18", "space_group": "R-3m", "property": "point defect", "of": {"defect": "O vacancy", "site": ["O", "18h", 0.0834, 0.9166, 0.0854]}, "method": {"name": "DD-RSH-CAM supercell at one k-point, with the atoms held where r²SCAN left them after a search in PBEsol, and corrected for its size", "program": "VASP 6.6.1, with our DFT code for the band gap and the permittivities, and pydefect 0.10.1 for the correction", "known_error": "Seven anion vacancies' levels were 0.2 eV from measured ones on average."}, "notes": ["In our tests on nine oxides of Zn, Cd or main-group metals, DD-RSH-CAM's gap was always wider than the measured one, by 0.7 eV on average. So this gap may be too wide, and levels may lie nearer one edge or both than is given.", "The remaining notes are on the crystal's structure and ground state.", "The measured crystal that matches it was made under high pressure, and may be only metastable at normal pressure.", "The gap in r²SCAN is typically 20 to 30% too narrow, by our tests."], "caution": "Some of these results are doubtful; see the notes after them.", "values": {"host_band_gap_eV": 9.24, "stable_charges": [2, 1, 0, -1, -2], "transition_levels": [{"charges": "+2/+1", "above_valence_band_eV": 4.33, "below_conduction_band_eV": 4.91}, {"charges": "+1/0", "above_valence_band_eV": 5.48, "below_conduction_band_eV": 3.76}, {"charges": "0/-1", "above_valence_band_eV": 8.43, "below_conduction_band_eV": 0.81}, {"charges": "-1/-2", "above_valence_band_eV": 9.02, "below_conduction_band_eV": 0.22}]}, "structure": {"cell": {"a": 9.896, "c": 12.995}, "sites": [["Na", "6c", 0, 0, 0.2349], ["Na", "9d", 0.5, 0, 0.5], ["Na", "9e", 0.5, 0, 0], ["Si", "3a", 0, 0, 0], ["Si", "18h", 0.1557, 0.8443, 0.5724], ["O", "18g", 0.2655, 0, 0.5], ["O", "18h", 0.0834, 0.9166, 0.0854], ["O", "18h", 0.1105, 0.8895, 0.6775]], "relaxed_in": "r²SCAN", "starting_structure": "a measured one from the Crystallography Open Database"}, "ground_state": {"method": "r²SCAN", "program": "our DFT code", "energy_above_hull_meV_per_atom": 30, "magnetic_order": "none"}, "notes_on_the_results": {"notes": ["The perfect crystal gains by a distortion that a defect or a carrier set off in another calculation, so it is probably unstable at 0 K, and these numbers are for the undistorted form.", "Charges from +2 to −2 were calculated, in a supercell of 66 atoms whose images lie 9.9 Å apart. There, at one mean-value k-point, away from Γ, VASP relaxed 15 defect structures with PBEsol, and then, with r²SCAN, the best at each charge that the defect held. A relaxation stops, often at its first step in the second functional, once it is predicted to gain under 4 meV more in the first or 8 meV in the second, and that gain is counted. One that runs out of steps may have up to 50 meV left. The size correction (after Kumagai and Oba) uses a static permittivity of 6.4 to 8.5 by axis. Of two sites it is on the one that is lowest at a charge of +2, by 0.75 eV in PBEsol. Its other charges were started only there, and on another site its levels may differ.", "VASP then ran DD-RSH-CAM on five of the defect's structures and on the perfect cell, with the atoms held. Those are the states that were stable in r²SCAN or might become so, and the hybrid hasn't tested any other charge. The valence-band top is the perfect cell's highest level, moved by r²SCAN's step from its k-point to the true top, and the gap of 9.2 eV is DD-RSH-CAM's by our DFT code. DD-RSH-CAM's share of exact exchange falls from 100% at short range to 40% at long range, which is the inverse of the crystal's electronic permittivity, and is half way between at 0.3 Å.", "As the Fermi level rises through the gap, the defect's charge goes from +2 to +1, then 0, then −1, then −2. (+2/+1) lies 4.33 eV above the valence-band top and 4.91 eV below the conduction-band bottom. (+1/0) lies 5.48 eV above the valence-band top and 3.76 eV below the conduction-band bottom. (0/−1) lies 8.43 eV above the valence-band top and 0.81 eV below the conduction-band bottom. (−1/−2) lies 9.02 eV above the valence-band top and 0.22 eV below the conduction-band bottom.", "Counting from the valence-band top, the study from r²SCAN's energies, in HSE06's gap of 6.5 eV, has (+2/+1) at 2.40 eV; (+1/0) at 3.42 eV; (0/−1) at 6.45 eV. That puts (+2/+1) 4.11 eV, (+1/0) 3.08 eV and (0/−1) 0.06 eV below HSE06's conduction-band bottom.", "At a charge of +2, its 2 nearest Si (at first 1.62 to 1.81 Å away) move by 0.3 to 0.8 Å outwards. At a charge of +1, with one unpaired electron and 49% of the atoms' spin on one Si, its 2 nearest Si (at first 1.62 to 1.81 Å away) move about 0.2 Å outwards. At a charge of 0, its 2 nearest Si (at first 1.62 to 1.81 Å away) move by up to 0.1 Å outwards and 0.2 Å inwards. At a charge of −1, with one unpaired electron and 45% of the atoms' spin on one Si, its 2 nearest Si (at first 1.62 to 1.81 Å away) move by up to 0.3 Å inwards. At a charge of −2, its 2 nearest Si (at first 1.62 to 1.81 Å away) move by up to 0.3 Å inwards.", "At a charge of −1, DD-RSH-CAM leaves a force of 1.1 eV/Å, net of any in the perfect cell, on an atom, so that state might gain up to some tenths of an eV by relaxing.", "It didn't settle on every site, so a lower one may have been missed. That near the conduction-band bottom, and at so high a charge, (−1/−2) may not lie in the gap at all, given the error of the correction for the cell's size."]}, "run_times": {"this_property": ["Our DFT code, r²SCAN DFPT permittivity and Born charges with their ground state (33 atoms, 32 k-points, further k-points of its own for the field's response): 19 s on 16 vCPUs (AMD EPYC).", "Our DFT code, RPA@r²SCAN dielectric matrix at one q-point with its ground state (33 atoms, 4 k-points, 1,532 empty bands, 150 eV screening cutoff): 89 s on 16 vCPUs (Intel Xeon).", "Our DFT code, DD-RSH-CAM single point (33 atoms, 3×3×3 k-mesh): 68 s on 16 vCPUs (Intel Xeon).", "Our DFT code, DD-RSH-CAM's screened stand-in single point with band energies (33 atoms, 3×3×3 k-mesh, bands at 3 k-points): 1.9 min on 16 vCPUs (Intel Xeon).", "Our DFT code, r²SCAN single point (33 atoms, 32 k-points): 37 s on 4 vCPUs (Intel Xeon).", "Our DFT code, HSE06 single point with band energies (33 atoms, 3×3×3 k-mesh, bands at 3 k-points): 2.0 min on 16 vCPUs (Intel Xeon).", "Our DFT code, r²SCAN single point with band energies (33 atoms, 54 k-points, bands at 4 k-points): 28 s on 4 vCPUs (Intel Xeon).", "Our DFT code, r²SCAN DFPT Γ-point phonons, permittivity and Born charges with their ground state (33 atoms, 32 k-points, further k-points of its own for the field's response): 1.7 min on 16 vCPUs (Intel Xeon).", "pydefect, finite-size charge corrections, 20 runs: 2 to 3 s each on 4 vCPUs, summing to 46 s.", "Its runs, timed or not, include those on the perfect crystal, and the semilocal search for the defect's structures."]}}